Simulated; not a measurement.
{"formula": "GeAt2", "space_group": "P-3m1", "property": "one free layer's structure and bands, and the energy to peel it off the crystal", "method": {"name": "r²SCAN+rVV10, with HSE06 for the gap that is marked so", "program": "dft", "known_error": "In our tests its exfoliation energies lay within the wide scatter of measurements for three crystals and 35% under the one measurement for a fourth, the gaps of 11 monolayers were on average a fifth narrower than tunnelling spectra give on a substrate (which itself narrows them), and the ionisation energies of three dichalcogenides were within 0.15 eV of the usual values on a substrate, so that with the narrow gaps their affinities came out 0.4 to 0.6 eV too large, while wide-gap BN's ionisation energy was 1.5 eV too small. Those tests were all without HSE06."}, "notes": ["Here k is in the reciprocal vectors of the layer's cell.", "The layer's other figures leave out spin–orbit coupling.", "The layer was relaxed with about 14 Å of vacuum between its images, keeping its symmetry, and wasn't tested for distortions or unstable vibrations. Its cell is converged to about 0.3% by its stress, with any steps made between relaxations in fixed cells.", "The space group and the ground state are the bulk crystal's, as are the sizes of the errors in the later notes, though their warnings about the method hold for the layer too.", "The remaining notes are on the crystal's structure and ground state.", "Nearly all the compounds of At from which the hull is built are copies of like elements' compounds, so a missing competing phase is likelier than usual.", "Spin–orbit coupling, left out unless a result names it, is strong in At. In our r²SCAN tests it raised four astatides' formation energies by 0.2 eV per At atom, lowered KAtF₄'s by as much, and narrowed the astatides' gaps by up to 0.9 eV.", "The gap in r²SCAN+rVV10 is typically 20 to 30% too narrow, by our tests.", "With spin–orbit coupling a gap in r²SCAN+rVV10 is usually too narrow, so it needn't be nearer the real one than the gap without."], "caution": "Some of these results are doubtful; see the notes after them.", "structure": {"free_layer": {"layer_group_in_its_standard_setting": "p-3m1", "cell": {"a": 4.315, "b": 4.315, "gamma": 120.0}, "columns": ["element", "x", "y", "height_Å"], "atoms": [["Ge", 0.0, 0.0, 0.0], ["At", 0.3333, 0.6667, -1.813], ["At", 0.6667, 0.3333, 1.813]], "relaxed_in": "r²SCAN+rVV10"}, "bulk_crystal": {"cell": {"a": 4.315, "c": 7.034}, "sites": [["Ge", "1a", 0, 0, 0], ["At", "2d", "1/3", "2/3", 0.2578]], "relaxed_in": "r²SCAN+rVV10", "starting_structure": "a guess, made by putting other elements into another crystal's structure, with its cell estimated from like compounds, by learned potentials and a fit to DFT's volumes"}}, "values": {"exfoliation_energy_meV_per_Å2": 15.5, "exfoliation_energy_meV_per_atom": 84, "layer_band_gap_eV": 1.81, "layer_gap_is_direct": false, "layer_least_direct_gap_eV": 2.3, "layer_valence_top_at": "a point near k = (0.11, 0.09)", "layer_conduction_bottom_at": "Γ", "layer_band_gap_hse06_eV": 2.12, "layer_band_gap_with_spin_orbit_eV": 1.33, "layer_ionisation_energy_eV": 5.57, "layer_electron_affinity_eV": 3.76, "layer_magnetic_order": "none", "layer_thickness_between_outermost_nuclei_Å": 3.63, "layer_strain_when_freed_percent": 0.0, "layer_spacing_in_the_crystal_Å": 7.03, "shortest_contact_between_layers_Å": 4.22}, "ground_state": {"method": "r²SCAN+rVV10", "program": "dft", "energy_above_hull_meV_per_atom": 0, "magnetic_order": "none"}, "notes_on_the_results": {"notes": ["Where the edges lie is less sure than the gap, since other valleys may come close.", "In HSE06, by the DFT code, at the same positions and without spin–orbit coupling, the layer's gap is 2.12 eV, indirect by 0.55 eV. The crystal's gap in HSE06 is 1.77 eV.", "In the DFT code's r²SCAN+rVV10, the layer's gap is 1.33 eV with spin–orbit coupling and 1.81 eV without.", "The shortest contact between the crystal's layers is At–At, which may be partly a chemical bond, unlike those in the van der Waals crystals of our tests."]}, "run_times": {"this_property": ["r²SCAN+rVV10 single point, 6 runs (3 atoms): from 6 s to 12 s (both of those: 144 k-points) on 4 vCPUs (Intel Xeon), summing to 55 s.", "r²SCAN+rVV10 relaxation in a fixed cell (3 atoms, 36 k-points, cell with vacuum, 2 steps): 16 s on 4 vCPUs (Intel Xeon).", "r²SCAN+rVV10 single point with band energies, 8 runs (3 atoms, 36 k-points, cell with vacuum): from 10 s (bands at 12 k-points) to 19 s (bands at 39 k-points) on 4 vCPUs (Intel Xeon), summing to 1.7 min.", "HSE06 single point with band energies, 2 runs (3 atoms): 14 s (36 k-points, bands at 3 k-points, cell with vacuum) and 27 s (196 k-points, bands at 4 k-points) on 16 vCPUs (AMD EPYC).", "r²SCAN+rVV10+SOC single point with band energies (3 atoms, 36 k-points, bands at 12 k-points, cell with vacuum): 53 s on 4 vCPUs (Intel Xeon).", "r²SCAN+rVV10+SOC single point with band energies (3 atoms, 36 k-points, with a search for the band edges over many further k-points, cell with vacuum): 65 s on 16 vCPUs (AMD EPYC).", "Together these used 43 vCPU-minutes."]}}